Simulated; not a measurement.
{"reaction": "TiH4 → TiH3 + H", "what": "Loss of H from titanium tetrahydride as a radical, in the gas", "about": "Each species is calculated as one uncharged molecule in vacuum, in its lowest form found, whatever its form in a real solid, liquid or vapour. Molecules are chosen to fill series, and some have never been made.", "series": ["Loss of H from MH4 as a radical, in the gas", "Loss of X from TiX4 as a radical, in the gas", "Loss of H from TiH3Z as a radical, in the gas", "Loss of H from TiHZ3 as a radical, in the gas", "Loss of H from TiHₙCp₄₋ₙ as a radical, in the gas", "Loss of H from TiHₙ as a radical, in the gas"], "method": {"program": "The DFT code, in Gaussian basis sets, with all electrons and scalar relativity (X2C).", "structures": "Shapes, conformers and spins were searched with the learned potential OrbMol-v2. The lowest few of each spin were then relaxed in PBE0-D3(BJ), which also gave the harmonic vibrations. That used x2c-TZVPPall on C and H, and the energies' basis on other atoms.", "energies": "Single points on those structures, each with a search for lower electronic states, in x2c-TZVPPall (quadruple zeta from K on) with added diffuse functions, and with no counterpoise correction. Open shells are unrestricted, and so is a singlet where that lowers it. Each species has the spin that is lowest in ωB97M-V, which is the main method. ωB97M(2) is a double hybrid. Its second-order term can fail badly for a partly filled d shell, above all in the first row.", "CCSD(T)": "On restricted Hartree–Fock orbitals, in x2c-TZVPPall, plus MP2's change on going to x2c-QZVPPall with added diffuse functions. Hf to Hg instead have cc-pwCVTZ-PP and cc-pwCVQZ-PP, with core potentials. The valence is correlated, with any shells just under it, and the rest is frozen. It isn't extrapolated to a complete basis.", "thermal_terms": "An ideal gas at 1 bar, of rigid rotors with PBE0-D3(BJ)'s unscaled harmonic vibrations. The entropy of modes under about 100 cm⁻¹ is damped by Grimme's formula. Only one conformer counts, so entropies and free energies of floppy molecules are rough. All the methods share these terms, and the spin–orbit shift.", "charges_and_bond_orders": "Intrinsic charges and spin populations come from the DFT code's own form of intrinsic atomic orbitals, and bond orders are Wiberg–Mayer indices in similar orbitals.", "spin_orbit_coupling": "Only degenerate radicals' first-order lowering is counted, from their PBE0 orbitals, or for a free atom from the DFT code's built-in PBE atom."}, "check_against_measurements": "This reaction counts as unchecked, as the check had too few cases like it. On 30 measured transition metals' bond enthalpies (nearly all to F, Cl or methyl, and none of them to Zr or Hf), ωB97M-V is off by a mean of 18 kJ/mol (4.8%), and passes the marks that were set beforehand.", "check_of_the_search": "Of 139 random reactions that were searched again, with 2.5 times the effort and other random starts, 0 of 263 species and 2 of 32 saddles came out over 4 kJ/mol lower. The largest fall in a barrier was 41 kJ/mol (13%). The reaction enthalpies moved by a mean of 0.1 kJ/mol (0.04%). That leaves out 1 whose repeat hadn't ended.", "products_less_reactants": {"enthalpy_at_298_K_kJ_per_mol": {"ωB97M-V": 224.4, "PBE0-D3(BJ)": 218.7, "r²SCAN-D4": 241.4, "ωB97M(2)": 223.3, "CCSD(T)": 235.5}, "agreement": "The 5 values agree on its sign. They span 23 kJ/mol, or 10% of ωB97M-V's.", "its_parts_kJ_per_mol": {"ωB97M-V electronic energy": 237.9, "spin–orbit shift": 0.0, "PBE0-D3(BJ) zero-point energy": -19.5, "heating to 298 K": 6.0}, "PBE0-D3(BJ)_entropy_at_298_K_J_per_mol_K": 124, "ωB97M-V_Gibbs_energy_at_1_bar_kJ_per_mol": {"298 K": 187, "500 K": 162, "700 K": 136}, "D3(BJ)_dispersion's_part_of_PBE0's_value_kJ_per_mol": 1.4}, "the_broken_bond_in_PBE0-D3(BJ)": {"ligand": "H", "distances_Å": {"Ti–H": 1.694}, "bond_order": 0.91, "relaxed_force_constant_N_per_m": 179, "ligand's_intrinsic_charge_e": -0.3, "ligand's_Bader_charge_e": -0.48, "electronic_energy_to_part_the_unrelaxed_fragments_kJ_per_mol": 240, "their_relaxation_afterwards_kJ_per_mol": {"the rest": -8, "the ligand": 0}}, "ceilings_on_the_rate": {"method": "A rough ceiling, as no path was searched: the equilibrium constant, times the rate at which the two products would rejoin if every collision of hard spheres 5 Å across did so, and at most kT/h. A barrier to rejoining, a change of spin or the need to line up makes the real rate lower, perhaps by powers of ten. It's the forward rate alone, in the high-pressure limit, so a small molecule at a reactor's pressure can be far slower, and a surface far faster. The rates aren't checked against measurements, and an error of 10 kJ/mol changes one 8-fold at 300 °C. The methods share their entropies, whose error can be tenfold too, and isn't in the spread.", "200 °C": {"log10_of_the_rate_per_s": {"ωB97M-V": -7.7, "PBE0-D3(BJ)": -7.0, "r²SCAN-D4": -9.5, "ωB97M(2)": -7.5, "CCSD(T)": -8.9}, "spread_across_methods_in_powers_of_ten": 2.5, "in_ωB97M-V": {"set_by": "the products' parting", "ΔH_kJ_per_mol": 226, "log10_of_the_prefactor_of_exp(−ΔH/RT)_per_s": 17.3}}, "300 °C": {"log10_of_the_rate_per_s": {"ωB97M-V": -3.3, "PBE0-D3(BJ)": -2.8, "r²SCAN-D4": -4.9, "ωB97M(2)": -3.3, "CCSD(T)": -4.4}, "spread_across_methods_in_powers_of_ten": 2.1, "in_ωB97M-V": {"set_by": "the products' parting", "ΔH_kJ_per_mol": 227, "log10_of_the_prefactor_of_exp(−ΔH/RT)_per_s": 17.3}}, "400 °C": {"log10_of_the_rate_per_s": {"ωB97M-V": -0.3, "PBE0-D3(BJ)": 0.1, "r²SCAN-D4": -1.6, "ωB97M(2)": -0.2, "CCSD(T)": -1.2}, "spread_across_methods_in_powers_of_ten": 1.8, "in_ωB97M-V": {"set_by": "the products' parting", "ΔH_kJ_per_mol": 227, "log10_of_the_prefactor_of_exp(−ΔH/RT)_per_s": 17.3}}}, "species": [{"species": "TiH4", "name": "titanium tetrahydride", "formula": "H4Ti", "spin": "singlet", "starts_relaxed": {"by the learned potential": 16, "by DFT, until clearly higher": 3}, "in_PBE0-D3(BJ)": {"bonds_to_the_centre": [{"ligand": "H", "count": 4, "distances_Å": {"Ti–H": 1.694}, "bond_order": 0.91, "relaxed_force_constant_N_per_m": 179, "ligand's_intrinsic_charge_e": -0.3}], "angles_degrees": {"H–Ti–H": [109, 110]}, "centre's_charge_e": {"intrinsic": 1.22, "Bader": 1.91}, "dipole_moment_D": 0.01, "highest_filled_level_eV": -8.81, "orbital_gap_eV": 5.99, "zero_point_energy_kJ_per_mol": 58.5, "entropy_at_298_K_J_per_mol_K": 223, "strongest_harmonic_infrared_bands_[cm⁻¹,km/mol]": [[516, 477], [1746, 1404]], "atoms_Å": "Ti 0.000 0.000 0.000; H 1.231 -0.930 -0.698; H 0.522 1.606 0.144; H -0.375 -0.618 1.533; H -1.376 -0.061 -0.985"}}, {"species": "TiH3", "name": "titanium trihydride", "formula": "H3Ti", "spin": "doublet", "⟨S²⟩_in_ωB97M-V": 0.758, "starts_relaxed": {"by the learned potential": 16, "by DFT, until clearly higher": 5}, "in_PBE0-D3(BJ)": {"bonds_to_the_centre": [{"ligand": "H", "count": 3, "distances_Å": {"Ti–H": 1.73}, "bond_order": 0.86, "relaxed_force_constant_N_per_m": 162, "ligand's_intrinsic_charge_e": -0.37}], "angles_degrees": {"H–Ti–H": [119]}, "centre's_charge_e": {"intrinsic": 1.12, "Bader": 1.64}, "centre's_intrinsic_spin_population": 1.16, "dipole_moment_D": 1.04, "highest_filled_level_eV": -6.74, "orbital_gap_eV": 4.25, "zero_point_energy_kJ_per_mol": 39.0, "entropy_at_298_K_J_per_mol_K": 233, "strongest_harmonic_infrared_bands_[cm⁻¹,km/mol]": [[162, 418], [656, 168], [1670, 1210], [1705, 9]], "atoms_Å": "Ti 0.000 0.000 0.000; H -0.281 0.988 -1.392; H -1.145 0.041 1.296; H 1.613 -0.534 0.330"}}, {"species": "H", "name": "hydrogen atom", "formula": "H", "smiles": "[H]", "spin": "doublet", "⟨S²⟩_in_ωB97M-V": 0.75}], "run_times": ["search over shapes, conformers and spins, with the learned potential OrbMol-v2, 2 runs (4 to 5 atoms): 15 to 23 s each on 4 vCPUs (AMD EPYC).", "PBE0-D3(BJ) relaxations and vibrations, in the DFT code, 3 runs (1 to 5 atoms): 4 to 195 s each on 4 vCPUs (AMD EPYC, Intel Xeon).", "single points in four functionals, with PBE0's charges and bond orders, in the DFT code, 3 runs (1 to 5 atoms): 7 to 47 s each on 4 vCPUs (AMD EPYC, Intel Xeon).", "CCSD(T) in a triple-zeta basis, and MP2 in a quadruple-zeta one, in the DFT code, 3 runs (1 to 5 atoms): 2 to 42 s each on 4 vCPUs (AMD EPYC).", "PBE0-D3(BJ) single points of the two unrelaxed fragments, in the DFT code (4 atoms): 19 s on 4 vCPUs (AMD EPYC)."]}